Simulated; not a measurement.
{"formula": "C13H14N2O3", "space_group": "P2_1", "property": "electric field gradients and quadrupole couplings", "method": {"name": "r²SCAN+rVV10", "program": "dft", "known_error": "In our tests on 74 crystals, 83 quadrupole couplings of various elements lay typically 10% from the measured ones, and within 25% four times in five, though small ones can be far off."}, "notes": ["The gradients are for atoms at rest. Vzz is the tensor's principal value of largest size. A coupling is the size of eQVzz/h, for the isotope's tabulated quadrupole moment Q (Stone, IAEA, INDC(NDS)-0833, 2021). A site's number counts its element's sites in the structure's order.", "Our tests had no ²H, and no ¹⁴N in a molecule. Where water or a CH₃, NH₃ or NH₄ group turns, a measured coupling is an average, and can be far smaller.", "The remaining notes are on the crystal's structure and ground state.", "In a crystal of molecules, the gap in r²SCAN+rVV10 was typically 35 to 45% narrower than by G₀W₀ in our tests."], "caution": "Some of these results are doubtful; see the notes after them.", "values": {"sites": {"C1": {"Vzz_1e21_V_per_m2": 2.85, "asymmetry": 0.1}, "C2": {"Vzz_1e21_V_per_m2": 2.62, "asymmetry": 0.22}, "C3": {"Vzz_1e21_V_per_m2": 3.24, "asymmetry": 0.11}, "C4": {"Vzz_1e21_V_per_m2": 1.05, "asymmetry": 0.42}, "C5": {"Vzz_1e21_V_per_m2": -3.85, "asymmetry": 0.8}, "C6": {"Vzz_1e21_V_per_m2": 3.22, "asymmetry": 0.12}, "C7": {"Vzz_1e21_V_per_m2": 3.53, "asymmetry": 0.07}, "C8": {"Vzz_1e21_V_per_m2": 2.4, "asymmetry": 0.29}, "C9": {"Vzz_1e21_V_per_m2": 2.82, "asymmetry": 0.61}, "C10": {"Vzz_1e21_V_per_m2": 1.77, "asymmetry": 0.12}, "C11": {"Vzz_1e21_V_per_m2": 2.41, "asymmetry": 0.68}, "C12": {"Vzz_1e21_V_per_m2": -3.55, "asymmetry": 0.83}, "C13": {"Vzz_1e21_V_per_m2": 0.72, "asymmetry": 0.87}, "H1": {"Vzz_1e21_V_per_m2": 2.73, "asymmetry": 0.03, "isotope": "2H", "quadrupole_coupling_size_MHz": 0.189, "highest_NQR_line_MHz": 0.143}, "H2": {"Vzz_1e21_V_per_m2": 2.84, "asymmetry": 0.07, "isotope": "2H", "quadrupole_coupling_size_MHz": 0.196, "highest_NQR_line_MHz": 0.15}, "H3": {"Vzz_1e21_V_per_m2": 2.86, "asymmetry": 0.05, "isotope": "2H", "quadrupole_coupling_size_MHz": 0.198, "highest_NQR_line_MHz": 0.151}, "H4": {"Vzz_1e21_V_per_m2": 2.82, "asymmetry": 0.03, "isotope": "2H", "quadrupole_coupling_size_MHz": 0.195, "highest_NQR_line_MHz": 0.148}, "H5": {"Vzz_1e21_V_per_m2": 2.75, "asymmetry": 0.06, "isotope": "2H", "quadrupole_coupling_size_MHz": 0.19, "highest_NQR_line_MHz": 0.146}, "H6": {"Vzz_1e21_V_per_m2": 2.74, "asymmetry": 0.07, "isotope": "2H", "quadrupole_coupling_size_MHz": 0.189, "highest_NQR_line_MHz": 0.145}, "H7": {"Vzz_1e21_V_per_m2": 2.76, "asymmetry": 0.04, "isotope": "2H", "quadrupole_coupling_size_MHz": 0.191, "highest_NQR_line_MHz": 0.145}, "H8": {"Vzz_1e21_V_per_m2": 2.82, "asymmetry": 0.05, "isotope": "2H", "quadrupole_coupling_size_MHz": 0.195, "highest_NQR_line_MHz": 0.149}, "H9": {"Vzz_1e21_V_per_m2": 2.81, "asymmetry": 0.07, "isotope": "2H", "quadrupole_coupling_size_MHz": 0.194, "highest_NQR_line_MHz": 0.149}, "H10": {"Vzz_1e21_V_per_m2": 2.79, "asymmetry": 0.07, "isotope": "2H", "quadrupole_coupling_size_MHz": 0.193, "highest_NQR_line_MHz": 0.148}, "H11": {"Vzz_1e21_V_per_m2": 2.8, "asymmetry": 0.05, "isotope": "2H", "quadrupole_coupling_size_MHz": 0.194, "highest_NQR_line_MHz": 0.148}, "H12": {"Vzz_1e21_V_per_m2": 2.76, "asymmetry": 0.08, "isotope": "2H", "quadrupole_coupling_size_MHz": 0.19, "highest_NQR_line_MHz": 0.147}, "H13": {"Vzz_1e21_V_per_m2": 2.89, "asymmetry": 0.07, "isotope": "2H", "quadrupole_coupling_size_MHz": 0.199, "highest_NQR_line_MHz": 0.153}, "H14": {"Vzz_1e21_V_per_m2": 2.76, "asymmetry": 0.04, "isotope": "2H", "quadrupole_coupling_size_MHz": 0.191, "highest_NQR_line_MHz": 0.145}, "O1": {"Vzz_1e21_V_per_m2": -13.5, "asymmetry": 0.3, "isotope": "17O", "quadrupole_coupling_size_MHz": 8.38, "highest_NQR_line_MHz": 2.47}, "O2": {"Vzz_1e21_V_per_m2": 15.8, "asymmetry": 0.46, "isotope": "17O", "quadrupole_coupling_size_MHz": 9.76, "highest_NQR_line_MHz": 2.82}, "O3": {"Vzz_1e21_V_per_m2": -14.9, "asymmetry": 0.1, "isotope": "17O", "quadrupole_coupling_size_MHz": 9.22, "highest_NQR_line_MHz": 2.76}, "N1": {"Vzz_1e21_V_per_m2": -9.16, "asymmetry": 0.47, "Vzz_axis": "at 90° to its shortest bond (to C)", "isotope": "14N", "quadrupole_coupling_size_MHz": 4.53, "highest_NQR_line_MHz": 3.93}, "N2": {"Vzz_1e21_V_per_m2": -9.94, "asymmetry": 0.5, "Vzz_axis": "at 35° to its shortest bond (to C)", "isotope": "14N", "quadrupole_coupling_size_MHz": 4.91, "highest_NQR_line_MHz": 4.3}}}, "structure": {"cell": {"a": 6.217, "b": 11.472, "c": 8.486, "beta": 98.16}, "sites": [["C", "2a", 0.0055, 0, 0.0736], ["C", "2a", 0.0364, 0.1532, 0.8835], ["C", "2a", 0.1269, 0.0874, 0.0141], ["C", "2a", 0.1691, 0.1946, 0.463], ["C", "2a", 0.1747, 0.6296, 0.1848], ["C", "2a", 0.2056, 0.4769, -0.0015], ["C", "2a", 0.233, 0.8139, 0.8135], ["C", "2a", 0.2976, 0.542, 0.1292], ["C", "2a", 0.3121, 0.8652, 0.541], ["C", "2a", 0.3748, 0.4462, 0.5827], ["C", "2a", 0.3684, 0.2547, 0.4319], ["C", "2a", 0.4246, 0.7709, 0.2977], ["C", "2a", 0.4991, 0.336, 0.5495], ["H", "2a", 0.0535, 0.2577, 0.4984], ["H", "2a", 0.0746, 0.9506, 0.1778], ["H", "2a", 0.1274, 0.2224, 0.8367], ["H", "2a", 0.096, 0.1463, 0.3586], ["H", "2a", 0.0867, 0.8644, 0.7748], ["H", "2a", 0.1896, 0.7259, 0.8462], ["H", "2a", 0.2047, 0.1321, 0.5606], ["H", "2a", 0.2386, 0.4248, 0.645], ["H", "2a", 0.2902, 0.1072, 0.0707], ["H", "2a", 0.3001, 0.4088, 0.9525], ["H", "2a", 0.3104, 0.489, 0.4712], ["H", "2a", 0.326, 0.855, 0.9173], ["H", "2a", 0.463, 0.5268, 0.1852], ["H", "2a", 0.4839, 0.5062, 0.6551], ["O", "2a", 0.1548, 0.9267, 0.4964], ["O", "2a", 0.2615, 0.6965, 0.3175], ["O", "2a", 0.5004, 0.7814, 0.1757], ["N", "2a", 0.3581, 0.8098, 0.6831], ["N", "2a", 0.452, 0.244, 0.3025]], "relaxed_in": "r²SCAN+rVV10", "starting_structure": "a measured one from the Crystallography Open Database"}, "ground_state": {"method": "r²SCAN+rVV10", "program": "dft", "energy_above_hull_meV_per_atom": 222, "magnetic_order": "none"}, "notes_on_the_results": {"notes": ["By Löwdin's projections, N1's p orbital along the axis of Vzz holds 1.56 electrons, and the two across it 1.13 each on average; N2's p orbital along the axis of Vzz holds 1.55 electrons, and the two across it 1.09 each on average. These counts move charge from anions to cations, so they compare only between sites with like neighbours, and to about 0.03 electron. In our tests such counts followed large changes of a gradient, but not always those of about 10%.", "Where the asymmetry is near 1, Vzz's sign and axis say little.", "The remaining notes are on the crystal's structure and ground state.", "Its volume ends 6% smaller than in the measured structure from which it began. The calculation leaves out thermal and zero-point expansion."]}, "run_times": {"this_property": ["r²SCAN+rVV10 single point with electric field gradients (64 atoms, 72 k-points): 41 s on 16 vCPUs (Intel Xeon).", "r²SCAN+rVV10 single point (64 atoms, 72 k-points): 59 s on 16 vCPUs (Intel Xeon).", "Together these used 27 vCPU-minutes."]}}